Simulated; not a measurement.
{"formula": "NaTl2MnCl6", "space_group": "I4/m", "property": "magnetic ordering temperature, exchange couplings and magnons", "method": {"name": "r²SCAN+U+rVV10 (U = 1.7 eV on Mn) fit to collinear orders' energies, with a classical Monte Carlo", "program": "The DFT code and UppASD 6.0.2", "known_error": "On oxides and fluorides with a U it was mostly too low, and came within a quarter of the measured ordering temperature for 7 of 9 in our first test but only 1 of 11 in a second, where it gave 0.1 to 2 times the measured one, and it was far too high for a ferromagnetic iodide."}, "notes": ["The couplings are from the energies of collinear orders, with the relaxed crystal held. 10 runs were made, in cells of up to 40 atoms. The k-meshes have 24 to 48 points.", "The Curie–Weiss temperature is much rougher than an ordering temperature, and can have the wrong sign where couplings compete.", "A coupling's neighbours are the number of such pairs that an atom of its first site has, on average.", "With the same couplings, quantum spins S would have mean-field and Curie–Weiss temperatures (S + 1)/S times as large as these classical ones.", "With a U the couplings and magnons may still be too strong. Classical spins order too low, which can hide that in the temperature.", "The values leave out spin–orbit coupling.", "The remaining notes are on the crystal's structure and ground state.", "In our tests on five chlorides and bromides, the gap in r²SCAN with a U was up to 1.5 eV too narrow.", "r²SCAN+U+rVV10 can choose the wrong magnetic order, or give one to a crystal that really has none."], "structure": {"cell": {"a": 6.866, "c": 10.667}, "sites": [["Na", "2a", 0, 0, 0], ["Tl", "4d", 0, 0.5, 0.25], ["Mn", "2b", 0, 0, 0.5], ["Cl", "4e", 0, 0, 0.255], ["Cl", "8h", 0.2135, 0.3267, 0]], "relaxed_in": "r²SCAN+U+rVV10 (U = 1.7 eV on Mn)", "starting_structure": "a calculated one from the Alexandria database"}, "values": {"curie_temperature_K": 18, "mean_field_temperature_K": 23, "curie_weiss_temperature_K": 23, "model_keeps_the_order": true, "magnon_bandwidth_meV": 4.5, "spin_wave_stiffness_meV_Å2": 25, "exchange_stiffness_pJ_per_m": 0.16, "mean_spins_with_what_they_induce_μB": {"Mn": 4.0}, "chief_couplings": [{"pair": "Mn–Mn", "distance_Å": 6.87, "neighbours": 4, "J_meV": 0.37}, {"pair": "Mn–Mn", "distance_Å": 7.21, "neighbours": 8, "J_meV": 0.56}]}, "ground_state": {"method": "r²SCAN+U+rVV10", "program": "dft", "energy_above_hull_meV_per_atom": 49, "magnetic_order": "ferromagnetic"}, "notes_on_the_results": {"notes": ["They are fitted to E = −Σ J e·e over pairs of unit vectors, so a positive J favours parallel spins. There are 2 couplings, out to 7.2 Å, which take in those of longer bonds. The fit misses the energies by 0.01 meV per spin, where those energies span 4.5 meV per spin.", "All of one atom's couplings add up to: Mn +5.98 meV.", "In the model this order is stable against every small turn, so no spiral, canting or other order lies lower.", "The magnons are from linear spin-wave theory without anisotropy. Their stiffness is the geometric mean of three principal values that run from 22 to 32 meV Å².", "The remaining notes are on the crystal's structure and ground state.", "The crystal's relaxation began in space group P-1 with 10 atoms in the primitive cell, and ended within 0.03 Å of the higher symmetry of space group I4/m."]}, "run_times": {"this_property": ["r²SCAN+U+rVV10 single point, 10 runs (spin-polarised): from 6 s (20 atoms, 36 k-points) to 50 s (40 atoms, 24 k-points) on 16 vCPUs, summing to 3.4 min.", "UppASD, classical Heisenberg Monte Carlo temperature scan with the model's ground state and spin waves (1 spin and 6 couplings per cell, supercells of some thousands of spins): 22 s on 16 vCPUs (AMD EPYC).", "Together these used 61 vCPU-minutes."]}}